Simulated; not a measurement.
{"title": "Infrared bands before and after a step. First ligand exchange, on β-Si₃N₄(0001) with 6.0 NH₂ and 6.0 NH per nm²: Mo(NtBu)₂(NMe₂)₂ binds at N–H and loses NMe₂ as HNMe₂", "sort": "first ligand exchange", "process": "Steps of this sort occur in a precursor's half-cycle of atomic layer deposition. These molecules and this surface are one of many combinations that were calculated for comparison, and need not be a working process.", "equation": "N–H* + Mo(NtBu)₂(NMe₂)₂ → N–Mo(NtBu)₂(NMe₂)* + HNMe₂", "notation": "A star marks what is bound to the surface. NtBu is tert-butylimido and NMe₂ is dimethylamido.", "surface": "β-Si₃N₄(0001) with 6.0 NH₂ and 6.0 NH per nm²", "molecules": ["Mo(NtBu)₂(NMe₂)₂, bis(tert-butylimido)bis(dimethylamido)molybdenum", "HNMe₂, dimethylamine"], "series": [{"series": "on several surfaces: Mo(NtBu)₂(NMe₂)₂ binds at X–H and loses NMe₂ as HNMe₂", "what_changes": "the surface", "here": "β-Si₃N₄(0001) with 6.0 NH₂ and 6.0 NH per nm²"}, {"series": "on β-Si₃N₄(0001) with 6.0 NH₂ and 6.0 NH per nm²: M(NtBu)₂(NMe₂)₂ binds at N–H and loses NMe₂ as HNMe₂", "what_changes": "the central atom M", "here": "Mo"}], "method": {"structures": "The slab was cut from the bulk crystal, with five atomic planes. Its lowest layers are held at the bulk's places, and their cut bonds are capped with H. Its top was annealed with the learned potential PET-MAD-S 1.6, and r²SCAN+rVV10 then chose among several forms. The cell has r²SCAN+rVV10's own lattice constants. The crystal's own narrow channels run straight through the slab, to its held back. A learned potential (or in a few steps a rule) proposed the step's product, and r²SCAN+rVV10 in our DFT code relaxed it and the surface before the step. Lower forms may exist. The periodic cell is 13.16 by 13.16 Å at 120°, with about 10 Å of vacuum along z. For this record each method relaxed all but the 60 held atoms again, in that same cell, by our quasi-Newton optimiser on VASP's forces, to 0.015 eV/Å unless a doubt says otherwise.", "dft": "Plane-wave PAW DFT in VASP 6.6.1, with a cutoff of 520 eV, the Γ point alone, Gaussian smearing of 0.01 eV, a dipole correction, and no spin unless a note says so. A value is r²SCAN+rVV10's unless it names another method.", "vibrations": "Each method's force constants are from central differences of its forces, at ±0.03 Å, or ±0.015 Å for an H on C, N, O, F or another H. Only the atoms whose positions are listed move: the added and the reacting groups, some other groups whose bond to H the step stretches, shortens or turns, and some of the atoms that hold them. The others are held in place, and atoms that a translation of the slab relates share their constants.", "bands": "A band gathers nearby modes with one assignment, and gives their summed intensity and their mean wavenumber, weighted by the intensities of r²SCAN+rVV10's modes. Another method's modes, and those with every moving H replaced by D, are matched by overlap, and left out where that is poor. Modes under 300 cm⁻¹ aren't given, nor the slab's own, nor most that are dark because like groups move out of phase. A band's coupling is the kinetic energy that the held neighbours would have as free masses, as a share of its own. It's stated from 4%, where the band is less sure, and the band is left out from 8%, or from 30% for a ligand's own motion. Some that are given still lie among the slab's own phonons, and would mix with them.", "assignments": "Our code makes the assignments, by each bond's share of the potential energy and the bends' kinetic energies. Shares are rough for bends, and for bonds in a ring or a bridge, so a name with a share under half is unsure too. “On” lists a group's bonded neighbours, and a dash says nothing of a bond's order. Symmetric and antisymmetric compare a bridge's bonds to like atoms, and otherwise the like bonds of the atom that is named first. A skeletal bend changes the directions of the named atom's bonds to heavy atoms. Its share is scaled down above 1100 cm⁻¹, where such motion is mostly recoil. A group is called hydrogen-bonded if its H points towards a C, N, O or F within 2.2 Å, and weakly so within 2.6 Å. Those limits are 2.3 and 2.9 Å for a heavier chalcogen or halogen, and 1.8 and 2.05 Å for a hydride. A force constant is the Cartesian one between the bond's two atoms, along the bond, and not a valence one.", "intensities": "An intensity is the usual double-harmonic one, per mole of cells, for only the named directions of the field. The normal one is from the slope of the whole cell's dipole, so it includes the slab's screening, and is that for a field in the vacuum. That slope is found from the forces in fields of ±0.1 V/Å in PBEsol, and otherwise from the displacements. The in-plane one sums both directions, from PBEsol's Born charges by perturbation theory, with no dipole correction. These are rough on so few k-points, and what their sum misses zero by is taken off the slab's own heavy atoms. ", "anharmonicity": "“With anharmonicity” is an estimate for stretches of H, which takes each bond as a Morse oscillator whose exponent is from DFT's forces at ±0.06 Å, with one exponent for all of a carbon's H. It's rough for hydrogen-bonded groups."}, "known_errors": ["Against 27 measured bands of groups on oxides and nitrides, mostly as powders or films, r²SCAN+rVV10's wavenumbers (with anharmonicity for stretches of H, and otherwise harmonic) are a median 1.5% off, or 27 cm⁻¹, with 11 too high. 25 are within 6%, and the worst is 9% off. Of 24 differences of 20 cm⁻¹ or more between like bands, 19 have the right sign, and their median error is 60%. 2 more measured bands couldn't be matched with a calculated one. 1 hadn't finished, and couldn't turn the verdict. That missed our marks, which were a median of 2.5%, nine in ten within 6%, four signs in five, and differences to 50%.", "Intensities weren't checked on surfaces. In 21 measured bands of 8 small gases, r²SCAN+rVV10's are a median 18% off, and lie between 0.7 and 1.6 times the measured ones, which are themselves unsure by 10 to 20%.", "The former's intensities of over 10 km/mol changed by a median of under 1% (at most 87%).", "The former's intensities of over 10 km/mol changed by a median 3% (at most 25%).", "Wavenumbers are unscaled, and are for this one structure at rest, with its periodic images moving in phase. Overtones, Fermi resonances, line widths, temperature, other conformers and sites, and coupling to groups that are held are all left out."], "before_the_step": {"moving_atoms": "Si₃N₃H₆", "modes_given": "15 of 36", "bands": [{"assignment": "antisymmetric N–H stretch of weakly hydrogen-bonded NH₂ on Si", "at": "N134 N143 N152", "modes": 3, "harmonic_per_cm": {"r²SCAN+rVV10": 3600, "rev-vdW-DF2": 3491, "PBEsol": 3509}, "with_anharmonicity_per_cm": 3441, "harmonic_with_D_per_cm": 2654, "bond_Å": {"r²SCAN+rVV10": 1.011, "rev-vdW-DF2": 1.021, "PBEsol": 1.023}, "force_constant_eV_per_Å2": 41.8, "hydrogen_bond": "2.24 Å from H to N"}, {"assignment": "symmetric N–H stretch of weakly hydrogen-bonded NH₂ on Si", "at": "N134 N143 N152", "modes": 3, "harmonic_per_cm": {"r²SCAN+rVV10": 3498, "rev-vdW-DF2": 3391, "PBEsol": 3366}, "with_anharmonicity_per_cm": 3339, "harmonic_with_D_per_cm": 2529, "normal_intensity_km_per_mol": {"r²SCAN+rVV10": 0.0, "rev-vdW-DF2": 0.0, "PBEsol": 5.7}, "bond_Å": {"r²SCAN+rVV10": 1.011, "rev-vdW-DF2": 1.021, "PBEsol": 1.023}, "force_constant_eV_per_Å2": 41.8, "hydrogen_bond": "2.24 Å from H to N"}, {"assignment": "scissor of NH₂ on Si", "at": "N134 N143 N152", "modes": 3, "harmonic_per_cm": {"r²SCAN+rVV10": 1530, "rev-vdW-DF2": 1480, "PBEsol": 1442}, "range_per_cm": [1525, 1532], "by_field_per_cm": {"normal": 1532, "in_plane": 1525}, "harmonic_with_D_per_cm": 1147}, {"assignment": "rock of NH₂ on Si", "at": "N134 N143 N152", "modes": 3, "harmonic_per_cm": {"r²SCAN+rVV10": 875, "rev-vdW-DF2": 862, "PBEsol": 869}, "range_per_cm": [874, 909], "harmonic_with_D_per_cm": 697}, {"assignment": "Si–N stretch of NH₂ on Si", "at": "N134 N143 N152", "modes": 3, "harmonic_per_cm": {"r²SCAN+rVV10": 835, "rev-vdW-DF2": 810, "PBEsol": 827}, "range_per_cm": [833, 846], "by_field_per_cm": {"normal": 846, "in_plane": 833}, "harmonic_with_D_per_cm": 794, "bond_Å": {"r²SCAN+rVV10": 1.728, "rev-vdW-DF2": 1.741, "PBEsol": 1.732}, "force_constant_eV_per_Å2": 20.2}], "strongest_left_out_for_their_coupling": ["torsion of NH₂ on Si", "wag of NH₂ on Si"], "agreement": "rev-vdW-DF2's wavenumbers lie a mean 2.8% below r²SCAN+rVV10's, and it agrees on the order of 2 of 2 pairs of bands 20 to 200 cm⁻¹ apart. PBEsol's wavenumbers lie a mean 2.7% below r²SCAN+rVV10's, and it agrees on the order of 2 of 2 pairs of bands 20 to 200 cm⁻¹ apart."}, "after_the_step": {"moving_atoms": "MoSi₃C₁₀H₂₉N₆", "modes_given": "94 of 147", "bands": [{"assignment": "antisymmetric N–H stretch of weakly hydrogen-bonded NH₂ on Si", "at": "N143 N152", "modes": 2, "harmonic_per_cm": {"r²SCAN+rVV10": 3597, "rev-vdW-DF2": 3492, "PBEsol": 3495}, "range_per_cm": [3588, 3606], "with_anharmonicity_per_cm": 3437, "harmonic_with_D_per_cm": 2651, "bond_Å": {"r²SCAN+rVV10": 1.011, "rev-vdW-DF2": 1.02, "PBEsol": 1.022}, "force_constant_eV_per_Å2": 42.0, "hydrogen_bond": "2.35 Å from H to N"}, {"assignment": "symmetric N–H stretch of weakly hydrogen-bonded NH₂ on Si", "at": "N143 N152", "modes": 2, "harmonic_per_cm": {"r²SCAN+rVV10": 3472, "rev-vdW-DF2": 3371, "PBEsol": 3377}, "range_per_cm": [3456, 3482], "by_field_per_cm": {"normal": 3469, "in_plane": 3479}, "with_anharmonicity_per_cm": 3309, "harmonic_with_D_per_cm": 2511, "bond_Å": {"r²SCAN+rVV10": 1.013, "rev-vdW-DF2": 1.023, "PBEsol": 1.024}, "force_constant_eV_per_Å2": 41.1, "hydrogen_bond": "2.45 Å from H to N"}, {"assignment": "N–H stretch of hydrogen-bonded NH on Mo and Si", "at": "N134", "modes": 1, "harmonic_per_cm": {"r²SCAN+rVV10": 3341, "rev-vdW-DF2": 3217, "PBEsol": 3142}, "with_anharmonicity_per_cm": 3165, "harmonic_with_D_per_cm": 2439, "bond_Å": {"r²SCAN+rVV10": 1.025, "rev-vdW-DF2": 1.036, "PBEsol": 1.043}, "force_constant_eV_per_Å2": 36.8, "hydrogen_bond": "2.07 Å from H to N"}, {"assignment": "antisymmetric C–H stretch of CH₃ on C", "at": "C161 C163 C164 C175 C177 C178", "modes": 12, "harmonic_per_cm": {"r²SCAN+rVV10": 3096, "rev-vdW-DF2": 3014, "PBEsol": 3032}, "range_per_cm": [3084, 3107], "with_anharmonicity_per_cm": 2967, "harmonic_with_D_per_cm": 2293, "normal_intensity_km_per_mol": {"r²SCAN+rVV10": 55, "rev-vdW-DF2": 46, "PBEsol": 43}, "in_plane_intensity_km_per_mol": {"PBEsol": 180}, "bond_Å": {"r²SCAN+rVV10": 1.093, "rev-vdW-DF2": 1.102, "PBEsol": 1.103}, "force_constant_eV_per_Å2": 29.7}, {"assignment": "antisymmetric C–H stretch of CH₃ on N", "at": "C198 C200", "share_percent": 77, "mixed_with": "antisymmetric C–H stretch of CH₃ on C (23%)", "modes": 2, "harmonic_per_cm": {"r²SCAN+rVV10": 3087, "rev-vdW-DF2": 3005, "PBEsol": 3022}, "range_per_cm": [3074, 3104], "with_anharmonicity_per_cm": 2951, "harmonic_with_D_per_cm": 2282, "normal_intensity_km_per_mol": {"r²SCAN+rVV10": 3.6, "rev-vdW-DF2": 7.0, "PBEsol": 1.0}, "in_plane_intensity_km_per_mol": {"PBEsol": 25}, "bond_Å": {"r²SCAN+rVV10": 1.093, "rev-vdW-DF2": 1.101, "PBEsol": 1.103}, "force_constant_eV_per_Å2": 29.7}, {"assignment": "symmetric C–H stretch of CH₃ on C", "at": "C161 C163 C164 C175 C177 C178", "modes": 6, "harmonic_per_cm": {"r²SCAN+rVV10": 3010, "rev-vdW-DF2": 2936, "PBEsol": 2945}, "range_per_cm": [3005, 3015], "with_anharmonicity_per_cm": 2882, "harmonic_with_D_per_cm": 2161, "normal_intensity_km_per_mol": {"r²SCAN+rVV10": 44, "rev-vdW-DF2": 39, "PBEsol": 33}, "in_plane_intensity_km_per_mol": {"PBEsol": 150}, "bond_Å": {"r²SCAN+rVV10": 1.094, "rev-vdW-DF2": 1.102, "PBEsol": 1.103}, "force_constant_eV_per_Å2": 29.7}, {"assignment": "antisymmetric C–H stretch of CH₃ on N", "at": "C198 C200", "modes": 2, "harmonic_per_cm": {"r²SCAN+rVV10": 2988, "rev-vdW-DF2": 2905, "PBEsol": 2915}, "range_per_cm": [2981, 3005], "with_anharmonicity_per_cm": 2849, "harmonic_with_D_per_cm": 2209, "normal_intensity_km_per_mol": {"r²SCAN+rVV10": 15, "rev-vdW-DF2": 12, "PBEsol": 15}, "in_plane_intensity_km_per_mol": {"PBEsol": 110}, "bond_Å": {"r²SCAN+rVV10": 1.1, "rev-vdW-DF2": 1.109, "PBEsol": 1.111}, "force_constant_eV_per_Å2": 27.7}, {"assignment": "symmetric C–H stretch of CH₃ on N", "at": "C198 C200", "share_percent": 78, "mixed_with": "C–H stretch of CH₃ on N (22%)", "modes": 2, "harmonic_per_cm": {"r²SCAN+rVV10": 2931, "rev-vdW-DF2": 2851, "PBEsol": 2863}, "with_anharmonicity_per_cm": 2792, "harmonic_with_D_per_cm": 2109, "normal_intensity_km_per_mol": {"r²SCAN+rVV10": 50, "rev-vdW-DF2": 55, "PBEsol": 44}, "in_plane_intensity_km_per_mol": {"PBEsol": 200}, "bond_Å": {"r²SCAN+rVV10": 1.102, "rev-vdW-DF2": 1.111, "PBEsol": 1.112}, "force_constant_eV_per_Å2": 27.3}, {"assignment": "scissor of NH₂ on Si", "at": "N143 N152", "modes": 2, "harmonic_per_cm": {"r²SCAN+rVV10": 1534, "rev-vdW-DF2": 1484, "PBEsol": 1442}, "range_per_cm": [1531, 1535], "harmonic_with_D_per_cm": 1149}, {"assignment": "antisymmetric deformation of CH₃ on C", "at": "C161 C163 C164 C175 C177 C178", "mixed_with": "antisymmetric deformation of CH₃ on N (7%)", "modes": 12, "harmonic_per_cm": {"r²SCAN+rVV10": 1479, "rev-vdW-DF2": 1435, "PBEsol": 1412}, "range_per_cm": [1452, 1501], "harmonic_with_D_per_cm": 1061, "normal_intensity_km_per_mol": {"r²SCAN+rVV10": 7.6, "rev-vdW-DF2": 7.2, "PBEsol": 9.2}, "in_plane_intensity_km_per_mol": {"PBEsol": 61}}, {"assignment": "antisymmetric deformation of CH₃ on N", "at": "C198 C200", "share_percent": 69, "mixed_with": "antisymmetric deformation of CH₃ on C (23%)", "modes": 4, "harmonic_per_cm": {"r²SCAN+rVV10": 1469, "rev-vdW-DF2": 1425, "PBEsol": 1403}, "range_per_cm": [1453, 1490], "by_field_per_cm": {"normal": 1476, "in_plane": 1467}, "harmonic_with_D_per_cm": 1056, "normal_intensity_km_per_mol": {"r²SCAN+rVV10": 7.0, "rev-vdW-DF2": 6.3, "PBEsol": 13}, "in_plane_intensity_km_per_mol": {"PBEsol": 24}}, {"assignment": "umbrella of CH₃ on N", "at": "C198 C200", "modes": 2, "harmonic_per_cm": {"r²SCAN+rVV10": 1440, "rev-vdW-DF2": 1401, "PBEsol": 1375}, "range_per_cm": [1417, 1441], "harmonic_with_D_per_cm": 1101, "normal_intensity_km_per_mol": {"r²SCAN+rVV10": 0.0, "rev-vdW-DF2": 0.1, "PBEsol": 0.1}, "in_plane_intensity_km_per_mol": {"PBEsol": 6.5}}, {"assignment": "umbrella of CH₃ on C", "at": "C161 C163 C164 C175 C177 C178", "modes": 6, "harmonic_per_cm": {"r²SCAN+rVV10": 1370, "rev-vdW-DF2": 1335, "PBEsol": 1310}, "range_per_cm": [1364, 1402], "by_field_per_cm": {"normal": 1376, "in_plane": 1368}, "harmonic_with_D_per_cm": 1040, "normal_intensity_km_per_mol": {"r²SCAN+rVV10": 13, "rev-vdW-DF2": 12, "PBEsol": 18}, "in_plane_intensity_km_per_mol": {"PBEsol": 56}}, {"assignment": "C–N stretch of N on C and Mo", "at": "N179", "share_percent": 43, "mixed_with": "Mo–N stretch of N on C and Mo (26%)", "modes": 1, "harmonic_per_cm": {"r²SCAN+rVV10": 1276, "rev-vdW-DF2": 1246, "PBEsol": 1266}, "harmonic_with_D_per_cm": 1274, "bond_Å": {"r²SCAN+rVV10": 1.437, "rev-vdW-DF2": 1.442, "PBEsol": 1.435}, "force_constant_eV_per_Å2": 16.5}, {"assignment": "rock of CH₃ on N", "at": "C198 C200", "share_percent": 57, "modes": 1, "harmonic_per_cm": {"r²SCAN+rVV10": 1263, "rev-vdW-DF2": 1226, "PBEsol": 1224}, "normal_intensity_km_per_mol": {"r²SCAN+rVV10": 1.0, "rev-vdW-DF2": 0.0, "PBEsol": 0.6}, "in_plane_intensity_km_per_mol": {"PBEsol": 60}}, {"assignment": "mixed rock of CH₃ and C–N stretch", "modes": 1, "harmonic_per_cm": {"r²SCAN+rVV10": 1208, "rev-vdW-DF2": 1177, "PBEsol": 1187}, "normal_intensity_km_per_mol": {"r²SCAN+rVV10": 0.9, "rev-vdW-DF2": 0.9, "PBEsol": 1.6}}, {"assignment": "antisymmetric N–C stretch of CH₃ on N", "at": "C198 C200", "share_percent": 69, "modes": 1, "harmonic_per_cm": {"r²SCAN+rVV10": 1182, "rev-vdW-DF2": 1155, "PBEsol": 1179}, "normal_intensity_km_per_mol": {"r²SCAN+rVV10": 0.3, "rev-vdW-DF2": 0.3, "PBEsol": 0.0}, "bond_Å": {"r²SCAN+rVV10": 1.449, "rev-vdW-DF2": 1.454, "PBEsol": 1.444}, "force_constant_eV_per_Å2": 20.0}, {"assignment": "rock of CH₃ on C", "at": "C175 C177 C178", "share_percent": 60, "mixed_with": "Mo–N stretch of N on C and Mo (21%)", "modes": 1, "harmonic_per_cm": {"r²SCAN+rVV10": 1175, "rev-vdW-DF2": 1140, "PBEsol": 1132}, "harmonic_with_D_per_cm": 1044, "normal_intensity_km_per_mol": {"r²SCAN+rVV10": 1.5, "rev-vdW-DF2": 1.3, "PBEsol": 1.1}}, {"assignment": "rock of CH₃ on N", "at": "C198 C200", "modes": 1, "harmonic_per_cm": {"r²SCAN+rVV10": 1136, "rev-vdW-DF2": 1102, "PBEsol": 1089}, "harmonic_with_D_per_cm": 912, "normal_intensity_km_per_mol": {"r²SCAN+rVV10": 1.6, "rev-vdW-DF2": 2.8, "PBEsol": 0.3}}, {"assignment": "bend of NH on Mo and Si", "at": "N134", "share_percent": 58, "mixed_with": "Mo–N stretch of N on C and Mo (15%)", "modes": 1, "harmonic_per_cm": {"r²SCAN+rVV10": 1128, "rev-vdW-DF2": 1100, "PBEsol": 1105}}, {"assignment": "Mo–N stretch of N on C and Mo", "at": "N165", "share_percent": 31, "mixed_with": "C–N stretch of N on C and Mo (26%); bend of NH on Mo and Si (26%)", "modes": 1, "harmonic_per_cm": {"r²SCAN+rVV10": 1105, "rev-vdW-DF2": 1077, "PBEsol": 1088}, "bond_Å": {"r²SCAN+rVV10": 1.772, "rev-vdW-DF2": 1.781, "PBEsol": 1.772}, "force_constant_eV_per_Å2": 34.5}, {"assignment": "rock of CH₃ on N", "at": "C198 C200", "modes": 2, "harmonic_per_cm": {"r²SCAN+rVV10": 1075, "rev-vdW-DF2": 1042, "PBEsol": 1033}, "range_per_cm": [1068, 1094], "harmonic_with_D_per_cm": 830, "normal_intensity_km_per_mol": {"r²SCAN+rVV10": 1.1, "rev-vdW-DF2": 0.6, "PBEsol": 0.2}}, {"assignment": "rock of CH₃ on C", "at": "C161 C163 C164 C175 C177 C178", "modes": 4, "harmonic_per_cm": {"r²SCAN+rVV10": 1042, "rev-vdW-DF2": 1009, "PBEsol": 997}, "range_per_cm": [1038, 1045], "harmonic_with_D_per_cm": 828, "normal_intensity_km_per_mol": {"r²SCAN+rVV10": 0.8, "rev-vdW-DF2": 0.8, "PBEsol": 0.4}}, {"assignment": "symmetric N–C stretch of CH₃ on N", "at": "C198 C200", "share_percent": 73, "modes": 1, "harmonic_per_cm": {"r²SCAN+rVV10": 975, "rev-vdW-DF2": 954, "PBEsol": 977}, "harmonic_with_D_per_cm": 840, "normal_intensity_km_per_mol": {"r²SCAN+rVV10": 0.4, "rev-vdW-DF2": 0.9, "PBEsol": 1.1}, "bond_Å": {"r²SCAN+rVV10": 1.45, "rev-vdW-DF2": 1.454, "PBEsol": 1.445}, "force_constant_eV_per_Å2": 20.0}, {"assignment": "rock of CH₃ on C", "at": "C161 C163 C164 C175 C177 C178", "share_percent": 70, "mixed_with": "C–C stretch of CH₃ on C (21%)", "modes": 4, "harmonic_per_cm": {"r²SCAN+rVV10": 923, "rev-vdW-DF2": 898, "PBEsol": 895}, "range_per_cm": [918, 955], "harmonic_with_D_per_cm": 740, "normal_intensity_km_per_mol": {"r²SCAN+rVV10": 0.3, "rev-vdW-DF2": 0.1, "PBEsol": 0.6}}, {"assignment": "C–C stretch of CH₃ on C", "at": "C161 C163 C175 C178", "share_percent": 46, "mixed_with": "rock of CH₃ on C (44%)", "modes": 2, "harmonic_per_cm": {"r²SCAN+rVV10": 917, "rev-vdW-DF2": 893, "PBEsol": 892}, "harmonic_with_D_per_cm": 739, "normal_intensity_km_per_mol": {"r²SCAN+rVV10": 0.5, "rev-vdW-DF2": 0.6, "PBEsol": 3.8}, "bond_Å": {"r²SCAN+rVV10": 1.534, "rev-vdW-DF2": 1.54, "PBEsol": 1.533}, "force_constant_eV_per_Å2": 15.8}, {"assignment": "rock of NH₂ on Si", "at": "N143 N152", "share_percent": 73, "modes": 2, "harmonic_per_cm": {"r²SCAN+rVV10": 906, "rev-vdW-DF2": 885, "PBEsol": 878}, "range_per_cm": [899, 923], "normal_intensity_km_per_mol": {"r²SCAN+rVV10": 0.3, "rev-vdW-DF2": 0.4, "PBEsol": 24}}, {"assignment": "Si–N stretch of NH on Mo and Si", "at": "N134", "share_percent": 50, "mixed_with": "Si–N stretch of NH₂ on Si (17%); Mo–N stretch of NH on Mo and Si (16%)", "modes": 1, "harmonic_per_cm": {"r²SCAN+rVV10": 883, "rev-vdW-DF2": 856, "PBEsol": 864}, "bond_Å": {"r²SCAN+rVV10": 1.73, "rev-vdW-DF2": 1.742, "PBEsol": 1.738}, "force_constant_eV_per_Å2": 16.9}, {"assignment": "Si–N stretch of NH₂ on Si", "at": "N143 N152", "share_percent": 77, "modes": 2, "harmonic_per_cm": {"r²SCAN+rVV10": 847, "rev-vdW-DF2": 821, "PBEsol": 835}, "range_per_cm": [842, 851], "harmonic_with_D_per_cm": 809, "normal_intensity_km_per_mol": {"r²SCAN+rVV10": 0.0, "rev-vdW-DF2": 0.0, "PBEsol": 0.2}, "bond_Å": {"r²SCAN+rVV10": 1.722, "rev-vdW-DF2": 1.735, "PBEsol": 1.727}, "force_constant_eV_per_Å2": 20.7}, {"assignment": "C–C stretch of CH₃ on C", "at": "C161 C163 C164 C175 C177 C178", "share_percent": 74, "modes": 2, "harmonic_per_cm": {"r²SCAN+rVV10": 813, "rev-vdW-DF2": 792, "PBEsol": 803}, "harmonic_with_D_per_cm": 703, "normal_intensity_km_per_mol": {"r²SCAN+rVV10": 0.5, "rev-vdW-DF2": 0.6, "PBEsol": 1.4}, "bond_Å": {"r²SCAN+rVV10": 1.533, "rev-vdW-DF2": 1.539, "PBEsol": 1.532}, "force_constant_eV_per_Å2": 15.9}, {"assignment": "Mo–N stretch of N on two C and Mo", "at": "N199", "share_percent": 19, "mixed_with": "skeletal bend at Mo on four N (16%)", "modes": 1, "harmonic_per_cm": {"r²SCAN+rVV10": 581, "rev-vdW-DF2": 565, "PBEsol": 569}, "harmonic_with_D_per_cm": 534, "normal_intensity_km_per_mol": {"r²SCAN+rVV10": 0.1, "rev-vdW-DF2": 0.2, "PBEsol": 1.3}, "bond_Å": {"r²SCAN+rVV10": 1.968, "rev-vdW-DF2": 1.976, "PBEsol": 1.961}, "force_constant_eV_per_Å2": 17.6}, {"assignment": "Mo–N stretch of N on two C and Mo", "at": "N199", "share_percent": 20, "mixed_with": "skeletal bend at C on three C and N (17%)", "coupling_percent": 6, "modes": 1, "harmonic_per_cm": {"r²SCAN+rVV10": 541, "rev-vdW-DF2": 526, "PBEsol": 526}, "harmonic_with_D_per_cm": 486, "normal_intensity_km_per_mol": {"r²SCAN+rVV10": 0.4, "rev-vdW-DF2": 2.2, "PBEsol": 0.8}, "bond_Å": {"r²SCAN+rVV10": 1.968, "rev-vdW-DF2": 1.976, "PBEsol": 1.961}, "force_constant_eV_per_Å2": 17.6}, {"assignment": "skeletal bend at C on three C and N", "at": "C162 C176", "share_percent": 50, "mixed_with": "skeletal bend at Mo on four N (24%); rock of CH₃ on C (17%)", "modes": 1, "harmonic_per_cm": {"r²SCAN+rVV10": 466, "rev-vdW-DF2": 452, "PBEsol": 447}, "harmonic_with_D_per_cm": 414, "normal_intensity_km_per_mol": {"r²SCAN+rVV10": 0.6, "rev-vdW-DF2": 0.5, "PBEsol": 0.4}}, {"assignment": "skeletal bend at Mo on four N", "at": "Mo160", "share_percent": 29, "mixed_with": "skeletal bend at N on two C and Mo (22%)", "coupling_percent": 7, "modes": 2, "harmonic_per_cm": {"r²SCAN+rVV10": 336, "rev-vdW-DF2": 326, "PBEsol": 324}, "range_per_cm": [320, 341], "harmonic_with_D_per_cm": 295, "normal_intensity_km_per_mol": {"r²SCAN+rVV10": 1.9, "rev-vdW-DF2": 1.9, "PBEsol": 2.4}}, {"assignment": "torsion of CH₃ on C", "at": "C161 C163", "modes": 1, "harmonic_per_cm": {"r²SCAN+rVV10": 300, "rev-vdW-DF2": 270, "PBEsol": 271}, "harmonic_with_D_per_cm": 216, "normal_intensity_km_per_mol": {"r²SCAN+rVV10": 0.1, "rev-vdW-DF2": 0.1, "PBEsol": 0.0}, "in_plane_intensity_km_per_mol": {"PBEsol": 0.6}}], "strongest_left_out_for_their_coupling": ["bend of NH on Mo and Si", "wag of NH₂ on Si", "skeletal bend at C on three C and N", "skeletal bend at Mo on four N", "torsion of NH₂ on Si"], "agreement": "rev-vdW-DF2's wavenumbers lie a mean 3.0% below r²SCAN+rVV10's, and it agrees on the order of 121 of 121 pairs of bands 20 to 200 cm⁻¹ apart. PBEsol's wavenumbers lie a mean 3.1% below r²SCAN+rVV10's, and it agrees on the order of 121 of 121 pairs of bands 20 to 200 cm⁻¹ apart."}, "difference_spectrum": {"about": "r²SCAN+rVV10's harmonic spectrum of the moving groups alone, after the step less before, for a field along the normal, with Gaussian lines 20 cm⁻¹ wide at half height. These are its largest peaks above 1010 cm⁻¹ that come from the bands given, each as the km/mol of one line of the same height. A band that only shifts makes a loss beside a gain, though one of the two can be too low or too weak to be listed. Gases aren't included. Nor are any groups that were held, whose intensities can change by as much or more, as an adsorbate screens or turns them.", "peaks": [{"per_cm": 3482, "mostly": "symmetric N–H stretch of weakly hydrogen-bonded NH₂ on Si"}, {"per_cm": 3456, "mostly": "symmetric N–H stretch of weakly hydrogen-bonded NH₂ on Si"}, {"per_cm": 3341, "mostly": "N–H stretch of hydrogen-bonded NH on Mo and Si"}, {"per_cm": 3097, "gain": 49, "mostly": "antisymmetric C–H stretch of CH₃ on C"}, {"per_cm": 3011, "gain": 44, "mostly": "symmetric C–H stretch of CH₃ on C"}, {"per_cm": 2982, "mostly": "antisymmetric C–H stretch of CH₃ on N"}, {"per_cm": 2932, "gain": 50, "mostly": "symmetric C–H stretch of CH₃ on N"}, {"per_cm": 1530, "mostly": "scissor of NH₂ on Si"}, {"per_cm": 1368, "gain": 9.9, "mostly": "umbrella of CH₃ on C"}, {"per_cm": 1276, "mostly": "C–N stretch of N on C and Mo"}, {"per_cm": 1128, "mostly": "bend of NH on Mo and Si"}, {"per_cm": 1106, "mostly": "Mo–N stretch of N on C and Mo"}], "held_groups": "By PBEsol's forces in fields of ±0.1 V/Å, and with each bond as a local mode, the held bonds' stretches' summed normal intensity goes from 231 to 183 km/mol for 21 N–H."}, "run_times": ["r²SCAN+rVV10 relaxation in VASP, after a rough warm-up in PBEsol, 2 runs (159 to 196 atoms): 837 to 1,498 s each on 32 vCPUs (AMD EPYC).", "r²SCAN+rVV10 force constants and dipole derivatives by finite differences in VASP, after a rough warm-up in PBEsol, 21 runs (159 to 196 atoms): 1,017 to 18,002 s each on 32 vCPUs (AMD EPYC, Intel Xeon).", "rev-vdW-DF2 relaxation in VASP, after a rough warm-up in PBEsol, 2 runs (159 to 196 atoms): 1,133 to 2,947 s each on 16 vCPUs (AMD EPYC, Intel Xeon).", "rev-vdW-DF2 force constants and dipole derivatives by finite differences in VASP, after a rough warm-up in PBEsol, 15 runs (159 to 196 atoms): 921 to 12,109 s each on 16 vCPUs (AMD EPYC, Intel Xeon).", "PBEsol relaxation in VASP, after a rough warm-up in PBEsol, 2 runs (159 to 196 atoms): 748 to 1,552 s each on 16 vCPUs (AMD EPYC).", "PBEsol force constants and dipole derivatives by finite differences in VASP, after a rough warm-up in PBEsol, 15 runs (159 to 196 atoms): 555 to 8,714 s each on 16 vCPUs (AMD EPYC, Intel Xeon).", "PBEsol Born charges by perturbation theory in VASP, after a rough warm-up in PBEsol, 2 runs (159 to 196 atoms): 4,001 to 7,580 s each on 16 vCPUs (AMD EPYC).", "PBEsol forces in two fields along the normal in VASP, after a rough warm-up in PBEsol, 2 runs (159 to 196 atoms): 367 to 712 s each on 16 vCPUs (AMD EPYC)."]}